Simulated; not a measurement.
{"formula": "Mg4Ir3Zn", "space_group": "I4/mmm", "property": "Mössbauer parameters", "of": {"nucleus": "193Ir"}, "method": {"name": "r²SCAN", "program": "dft", "known_error": "These runs use's own PAW data, which differ from the ground state's."}, "notes": ["Spin–orbit coupling is left out, which can move the gradients at and beside Ir. In our tests it moved some heavy elements' by next to nothing, and Bi's in Bi₂Se₃ by over half."], "values": {"sites": {"Ir1": {"isomer_shift_mm_per_s": 0.39, "quadrupole_splitting_mm_per_s": -2.93, "Vzz_1e21_V_per_m2": -19.0, "asymmetry": 0, "Vzz_axis": "along c"}, "Ir2": {"isomer_shift_mm_per_s": -0.29, "quadrupole_splitting_mm_per_s": 0.73, "Vzz_1e21_V_per_m2": 4.72, "asymmetry": 0, "Vzz_axis": "along c"}}, "mean_isomer_shift_mm_per_s": -0.06}, "structure": {"cell": {"a": 4.447, "c": 12.198}, "sites": [["Mg", "8g", 0, 0.5, 0.1295], ["Ir", "2a", 0, 0, 0], ["Ir", "4e", 0, 0, 0.2506], ["Zn", "2b", 0, 0, 0.5]], "relaxed_in": "r²SCAN", "starting_structure": "a calculated one from the Alexandria database"}, "ground_state": {"method": "r²SCAN", "program": "dft", "energy_above_hull_meV_per_atom": 70, "magnetic_order": "none"}, "notes_on_the_results": {"notes": ["The parameters are for atoms at rest. Velocities are for the γ ray of 73 keV. The splitting has the sign of eQVzz, for the ground level's tabulated quadrupole moment Q of +751 mb (Stone, IAEA, INDC(NDS)-0833, 2021). A site's number counts its element's sites in the structure's order.", "By Löwdin's projections in the DFT code, Ir1's d orbitals hold 8.72 electrons, and dxy + dx²−y² − (dxz + dyz)/2 − dz² is +0.07, with z along the axis of Vzz; Ir2's d orbitals hold 8.65 electrons, and dxy + dx²−y² − (dxz + dyz)/2 − dz² is −0.04, with z along the axis of Vzz. These counts move charge from anions to cations, so they compare only between sites with like neighbours, and to about 0.03 electron. A positive imbalance makes Vzz more positive, but uneven p orbitals, which aren't counted, often outweigh it.", "The isomer shift is against Ir metal, from the density at the nucleus by a straight line that is fitted to the measured shifts of 7 sites. So few sites make the known error itself unsure, and five of them are complex ions, which we calculated in salts of our own choice."]}, "run_times": {"this_property": ["r²SCAN single point with electric field gradients (8 atoms, 3,888 k-points): 38 s on 4 vCPUs (Intel Xeon).", "r²SCAN single point with electric field gradients on a coarser k-mesh as a check (8 atoms, 1,600 k-points): 24 s on 4 vCPUs (Intel Xeon).", "r²SCAN single point (8 atoms, 800 k-points): 27 s on 4 vCPUs (Intel Xeon).", "Together these used 5.9 vCPU-minutes."]}}